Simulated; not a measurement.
{"formula": "LaFeN2", "space_group": "P3_121", "property": "surface energy and band edges", "of": {"face": "(1 0 -1 0)", "terminations": ["N, with La at 0.19 Å beneath it as cut", "N, with LaFe at 0.59 Å beneath it as cut"]}, "method": {"name": "r²SCAN on a slab, with HSE06 for the band edges that are marked so", "program": "dft", "known_error": "Magnets with a gap are untested, and on ten faces of other crystals ionisation energies were on average 0.8 eV too low in r²SCAN and 0.4 eV off in HSE06, and up to 1.7 and 1.1 too low."}, "notes": ["The slab was started in the crystal's magnetic order, and no other was tried at the face.", "The band edges are the crystal's own, and leave out the face's states in the gap, which either side may hold.", "The moments are sizes, for each element's outermost atoms, however deep those lie. Each is within a sphere whose radius is about 0.4 of its atom's shortest bond, so a change in that bond at the face changes the value by that alone.", "The slab's two sides differ, so its energy and stress are their means, and any pair of numbers is in the order of the terminations.", "The slab's atoms weren't shaken in DFT, so any distortion that orders the orbitals at the face may have been missed. In our tests with a U on six faces whose ions have a choice of orbitals, shaking lowered two surface energies, by 12 and 23%.", "The slab is bare and stoichiometric. A learned potential (PET-OMat) chose its cut and starting positions, from which r²SCAN relaxed it, with its middle held. A reconstruction may have been missed.", "The remaining notes are on the crystal's structure and ground state.", "r²SCAN can choose the wrong magnetic order, or give one to a crystal that really has none."], "caution": "The crystal's structure or ground state is in some doubt; see the notes after the results.", "values": {"mean_surface_energy_J_per_m2": 1.4, "ionisation_energy_eV": [3.5, 3.83], "electron_affinity_eV": [2.18, 2.5], "ionisation_energy_hse06_eV": [4.13, 4.45], "electron_affinity_hse06_eV": [1.64, 1.97], "filled_surface_states_above_valence_top_eV": 0.38, "empty_surface_states_below_conduction_bottom_eV": 0.46, "mean_tensile_surface_stress_averaged_over_directions_N_per_m": -0.5, "outer_atoms_move_out_from_slab_middle_A": [{"N": -0.22}, {"N": -0.23}], "moment_within_spheres_of_topmost_atoms_μB": [{"Fe": 2.37}, {"Fe": 1.93}], "their_moment_within_spheres_in_the_crystal_μB": [{"Fe": 2.92}, {"Fe": 2.92}]}, "structure": {"cell": {"a": 5.628, "c": 6.458}, "sites": [["La", "3a", 0.3489, 0, "1/3"], ["Fe", "3b", 0.4182, 0, "5/6"], ["N", "6c", 0.1202, 0.6908, 0.9534]], "relaxed_in": "r²SCAN", "starting_structure": "a calculated one from the Alexandria database", "slab": {"atoms": 120, "thickness_A": 24.4, "surface_cell": {"a": 5.63, "b": 12.92, "gamma": 90.0}}}, "ground_state": {"method": "r²SCAN", "program": "dft", "energy_above_hull_meV_per_atom": 0, "magnetic_order": "antiferromagnetic"}, "notes_on_the_results": {"notes": ["The cut breaks 16.5 La–N (2.55 to 3.12 Å) and 5.5 Fe–N (1.88 Å) bonds per nm², besides 11.0 La–Fe (3.05 to 3.39 Å) and 11.0 La–La (3.84 to 4.03 Å) contacts, for the two new faces together.", "The remaining notes are on the crystal's structure and ground state.", "Without a U, the gap in r²SCAN of a compound with moments on an open d shell can be several times too narrow."]}, "run_times": {"this_property": ["The learned potential PET-OMat, first guess at the structure, which DFT may not use (24 atoms): 9 s on 4 vCPUs (AMD EPYC).", "The learned potential PET-OMat, screening and relaxations of candidate slabs, 4 runs: from 58 s (at most 96 atoms, 1 face) to 3.7 min (at most 96 atoms, 10 faces) on 16 vCPUs (AMD EPYC), summing to 9.1 min.", "r²SCAN relaxation in a fixed cell, 6 runs (spin-polarised, cell with vacuum): from 96 s (48 atoms, 6 k-points, 9 steps) to 7.4 min (96 atoms, 12 k-points, 8 steps) on 16 vCPUs (AMD EPYC), summing to 23 min.", "r²SCAN single point, 19 runs (spin-polarised): from 25 s (48 atoms, 45 k-points) to 8.4 min (48 atoms, 100 k-points, cell with vacuum) on 16 vCPUs, summing to 52 min.", "r²SCAN single point, 2 runs (24 atoms, spin-polarised): 11 s (32 k-points) and 52 s (40 k-points) on 4 vCPUs.", "r²SCAN single point (96 atoms, 60 k-points, spin-polarised, cell with vacuum): 9.7 min on 32 vCPUs (AMD EPYC).", "r²SCAN single point with band energies, 3 runs (spin-polarised, cell with vacuum): from 6.6 min (96 atoms, 15 k-points, bands at 22 k-points) to 13 min (120 atoms, 15 k-points, bands at 22 k-points) on 16 vCPUs (AMD EPYC), summing to 31 min.", "r²SCAN single point with band energies (24 atoms, 36 k-points, bands at 1 k-point, spin-polarised): 25 s on 4 vCPUs (Intel Xeon).", "HSE06 single point with band energies (24 atoms, 36 k-points, bands at 6 k-points, spin-polarised): 2.0 min on 16 vCPUs (AMD EPYC).", "HSE06 single point, 3 runs (spin-polarised, cell with vacuum): from 4.7 min (48 atoms, 6 k-points) to 13 min (96 atoms, 3 k-points) on 16 vCPUs (AMD EPYC), summing to 30 min.", "Together these used 44 vCPU-hours.", "These runs were for 4 cuts of its faces together."]}}